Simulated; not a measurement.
{"formula": "La3InS6", "space_group": "Cmc2_1", "property": "spontaneous polarisation and its reversal", "method": {"name": "r²SCAN+rVV10, by the Berry phase along a path from a relaxed non-polar structure, at 0 K", "program": "The DFT code, with our own scripts for that structure, the path, the branch and the barrier", "known_error": "In our tests on 22 ferroelectric phases, the polarisation at 0 K was typically 28% from the one measured at finite temperature and usually too high, by half or more in all five with barriers under 5 meV per atom. At worst it was 6.6 times the measured one in SrBi₂Ta₂O₉ and 3.5 times in Sn₂P₂S₆, or 1.9 and 2.3 times other published values, which we took up only after seeing those misses. No measurement tests the barrier or the field."}, "notes": ["The polarisation by this route is the change from the reference, a non-polar structure halfway to the reversed crystal, on the one branch that the Berry phase follows over 7 points of a path from there to the crystal, which are interpolated and not relaxed. It is the charge that this route carries, and one that moves other atoms, or turns whole molecules, can give another size or the opposite sign.", "The reference was relaxed with its symmetry held, and is given with its own axes, origin and order of sites.", "The reference is the top of the path. Another route could be easier.", "The ideal field comes from the path's steepest slope of the energy against the polarisation, with the whole crystal turning over at once. Real crystals switch at far lower fields, by moving the walls between domains, if they don't break down first.", "Of six far references that were found, DFT was given only the two that a learned potential, PET-OMat, chose after relaxing each itself. No value here is the potential's.", "References were sought only in the crystal's primitive cell. An antipolar order that needs a larger cell wasn't tried, and could lie far lower, even below the crystal.", "Beside a near reference, a far one is taken for the top of the polar well only where a firm path with a low barrier leads to it.", "The remaining notes are on the crystal's structure and ground state.", "The gap in r²SCAN+rVV10 is typically 20 to 30% too narrow, by our tests."], "caution": "Some of these results are doubtful; see the notes after them.", "values": {"spontaneous_polarisation_μC_per_cm2": null, "switching_barrier_upper_bound_meV_per_atom": 187, "polar_well_depth_upper_bound_meV_per_atom": 187, "ideal_switching_field_upper_bound_MV_per_cm": 129, "polarisation_by_this_route_μC_per_cm2": 18.3, "its_components_along_the_axes_μC_per_cm2": {"c": 18.3}, "quanta_between_branches_μC_per_cm2": {"c": 20.5}, "shifts_along_the_polarisation_Å": {"La1": -0.22, "La2": 0.29, "In": 0.54, "S1": -0.31, "S2": -0.11, "S3": 0.03, "S4": 0.18}, "reference_band_gap_eV": 0.37, "reference_energy_above_the_crystal_meV_per_atom": 187, "reference_structure": {"space_group": "C2/c", "cell": {"a": 10.99, "b": 13.838, "c": 6.992, "beta": 93.61}, "sites": [["La", "4e", 0, 0.3976, 0.25], ["La", "8f", 0.2035, 0.1134, 0.2688], ["In", "4e", 0, 0.8458, 0.25], ["S", "4a", 0, 0, 0], ["S", "4c", 0.25, 0.25, 0], ["S", "8f", 0.0986, 0.2536, 0.5211], ["S", "8f", 0.158, 0.4906, 0.9919]]}}, "structure": {"cell": {"a": 11.186, "b": 13.965, "c": 6.84}, "sites": [["La", "4a", 0, 0.101, 0], ["La", "8b", 0.1869, 0.3995, 0.0746], ["In", "4a", 0, 0.303, 0.6111], ["S", "4a", 0, 0.2808, 0.2578], ["S", "4a", 0, 0.4656, 0.7657], ["S", "8b", 0.161, 0.0244, 0.287], ["S", "8b", 0.1686, 0.234, 0.7979]], "relaxed_in": "r²SCAN+rVV10", "starting_structure": "a calculated one from the Open Quantum Materials Database"}, "ground_state": {"method": "r²SCAN+rVV10", "program": "dft", "energy_above_hull_meV_per_atom": 23, "magnetic_order": "none"}, "notes_on_the_results": {"notes": ["The polarisation is given as this route's and not as the crystal's, since another route gives a different one, and might be the easier if the paths were relaxed.", "The shifts of the crystal's sites run from the reference to the crystal, and are measured from the mean of the S atoms. The largest shift in any direction is 0.93 Å, of In.", "The path has a gap at every point that was calculated.", "The search went on to far references, which take a large shear, or a shift of over 1.2 Å for some atom or 0.56 Å as a root mean square. Their paths' values are printed only for comparison, since a real crystal may well not switch by so long a route.", "A far one, in space group C2/c, lies 176 meV per atom above the crystal. Its unrelaxed path's barrier is 187 meV per atom, and it carries 12.4 μC/cm².", "A far one, in space group P-1, lies 120 meV per atom above the crystal. Its unrelaxed path's barrier is 388 meV per atom, and it carries 18.3 μC/cm².", "The remaining notes are on the crystal's structure and ground state.", "The crystal lies 23 meV per atom above another structure of this formula, a measured one (COD 2107394) in space group P2_12_12."]}, "run_times": {"this_property": ["r²SCAN+rVV10 relaxation, 6 runs (20 atoms): from 11 s (24 k-points, 2 steps) to 31 s (16 k-points, 15 steps) on 16 vCPUs (AMD EPYC), summing to 1.8 min.", "r²SCAN+rVV10 single point, 3 runs (20 atoms, 90 k-points): 16 to 18 s each on 16 vCPUs (AMD EPYC), summing to 50 s.", "r²SCAN+rVV10 single point with band energies, 8 runs (20 atoms): from 9 s (24 k-points, bands at 20 k-points) to 35 s (48 k-points, bands at 100 k-points) on 16 vCPUs (AMD EPYC), summing to 2.4 min.", "r²SCAN+rVV10 single point with Berry-phase polarisation, 26 runs (20 atoms, 80 k-points): 12 to 34 s each on 16 vCPUs, summing to 8.8 min.", "The learned potential PET-OMat, screening of polarisation-switching paths (20 atoms, 6 paths): 24 s on 4 vCPUs (Intel Xeon).", "Together these used 3.7 vCPU-hours."]}}